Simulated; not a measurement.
{"formula": "MgMnSe2", "space_group": "P-4m2", "property": "shifts of the vibrations at Γ with pressure", "method": {"name": "harmonic modes at Γ, from force constants by displacements in r²SCAN+rVV10, in cells with 2% less and more volume, with the shape and atoms relaxed, in the same magnetic order", "program": "The DFT code, with our own scripts for the modes and their slopes", "known_error": "We haven't tested a magnet's slopes against measurement, but in 14 insulators without moments, half of 62 measured slopes, all under 10 cm⁻¹ per GPa, were met within 0.4."}, "notes": ["A Grüneisen parameter is −d ln ν/d ln V, and a slope is that times the frequency over the bulk modulus, both at zero pressure and 0 K.", "In our tests, two codes' Grüneisen parameters differed by up to 0.15 for lines above 170 cm⁻¹, and mostly by up to 0.4 for those from 90 to 150, and none under 90 was compared. For a line near 90 cm⁻¹ that pressure softens fast, they were −5.9 and −4.4.", "Polar modes are taken at their transverse frequencies.", "The remaining notes are on the crystal's structure and ground state.", "Without a U, the gap in r²SCAN+rVV10 of a compound with moments on an open d shell can be several times too narrow.", "r²SCAN+rVV10 can choose the wrong magnetic order, or give one to a crystal that really has none."], "values": {"highest_mode_slope_cm-1_per_GPa": 6.9, "highest_mode_gruneisen_parameter": 1.22, "least_gruneisen_parameter_of_modes_from_50_cm-1": -2.2, "modes": [{"frequency_cm-1": 72, "symmetry": "E", "allowed_in": "Raman and infrared", "gruneisen_parameter": -2.2, "slope_cm-1_per_GPa": -3.0, "kinetic_energy_and_motion": "Se 65%, Mn 21%"}, {"frequency_cm-1": 173, "symmetry": "A1", "allowed_in": "Raman", "gruneisen_parameter": 1.11, "slope_cm-1_per_GPa": 3.6, "kinetic_energy_and_motion": "Se 100%"}, {"frequency_cm-1": 215, "symmetry": "B2", "allowed_in": "Raman and infrared", "gruneisen_parameter": 1.36, "slope_cm-1_per_GPa": 5.5, "kinetic_energy_and_motion": "Mn 74%, Se 26%; stretches Mn–Se"}, {"frequency_cm-1": 219, "symmetry": "E", "allowed_in": "Raman and infrared", "gruneisen_parameter": 1.83, "slope_cm-1_per_GPa": 7.6, "kinetic_energy_and_motion": "Mn 56%, Se 44%; stretches Mn–Se"}, {"frequency_cm-1": 275, "symmetry": "E", "allowed_in": "Raman and infrared", "gruneisen_parameter": 1.67, "slope_cm-1_per_GPa": 8.7, "kinetic_energy_and_motion": "Mg 76%, Se 24%; stretches Mg–Se"}, {"frequency_cm-1": 297, "symmetry": "B2", "allowed_in": "Raman and infrared", "gruneisen_parameter": 1.22, "slope_cm-1_per_GPa": 6.9, "kinetic_energy_and_motion": "Mg 90%; stretches Mg–Se"}], "bulk_modulus_GPa": 53, "percent_change_of_axes_for_1_percent_of_volume": {"a": 0.34, "c": 0.32}}, "structure": {"cell": {"a": 4.152, "c": 5.878}, "sites": [["Mg", "1a", 0, 0, 0], ["Mn", "1c", 0.5, 0.5, 0.5], ["Se", "2g", 0, 0.5, 0.255]], "relaxed_in": "r²SCAN+rVV10", "starting_structure": "a calculated one, made by putting other elements into a structure from the Materials Project or the Crystallography Open Database and relaxing it with the learned potential PET-OMat"}, "ground_state": {"method": "r²SCAN+rVV10", "program": "dft", "energy_above_hull_meV_per_atom": 29, "magnetic_order": "antiferromagnetic"}, "notes_on_the_results": {"notes": ["A separate calculation of its harmonic spectrum, by frozen waves, found no imaginary mode at its own wavevectors."]}, "run_times": {"this_property": ["r²SCAN+rVV10 relaxation in a fixed cell, 5 runs (8 atoms, 200 k-points, spin-polarised): from 7 s (1 step) to 10 s (2 steps) on 16 vCPUs (AMD EPYC), summing to 45 s.", "r²SCAN+rVV10 finite-difference Γ-point phonons with their ground state, 3 runs (8 atoms, 75 k-points, spin-polarised): 59 to 89 s each on 16 vCPUs (Intel Xeon), summing to 3.6 min.", "Together these used 70 vCPU-minutes."]}}